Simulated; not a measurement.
{"formula": "Ti2V2Zn", "space_group": "I4/mmm", "property": "orbital make-up of the electronic states", "method": {"name": "r²SCAN, with Löwdin's projections of the states", "program": "our DFT code", "known_error": "In our tests on 61 crystals, our DFT code and VASP agreed within 0.05 eV on a centre and 1 point on a share nine times in ten, but another choice of orbitals often changes a share by 10 to 60% of itself, and typically moves a centre by 0.1 eV, or by 0.3 for an early metal's d and 0.7 for a metal's p."}, "notes": ["Our DFT code projects the states on free atoms' orbitals, made orthogonal by Löwdin's method, and our own script averages over energy, so counts and shares are approximate.", "A shell's centre is the mean energy of the middle 80% of its filled states, over all its element's atoms, and its marks are the means around their 10% and 90% points. Its count includes its share of the bonds, so a formally empty shell has one too.", "In our tests against measurement (in arXiv:1505.05245 and arXiv:2007.11150), r²SCAN put the d states of Zn and Cd 1.6 to 3.2 eV too high.", "Energies are from the Fermi level, and states are counted down to −17 eV. A shell may have gaps between its marks, so its centre is a mean and needn't be a level. Weight in a distant band can pull a mark far out, and the centre too.", "Densities of states are of both spins, and are converged to about 5%, except beside narrow peaks and in dips. Those at the Fermi level are averaged over about 0.1 eV, so beside a steep edge they take in its tail.", "The rest of the states lies in shells that aren't named, such as most elements' outer s, or in no orbital, as between the atoms. Most metals' empty p shells aren't projected on, so their neighbours' counts and shares take in part of that weight.", "The remaining notes are on the crystal's structure and ground state.", "r²SCAN can give a metal moments that are too large, or that the real one lacks, and can choose the wrong order."], "caution": "The crystal's structure or ground state is in some doubt; see the notes after the results.", "structure": {"cell": {"a": 3.115, "c": 15.575}, "sites": [["Ti", "4e", 0, 0, 0.3959], ["V", "4e", 0, 0, 0.2054], ["Zn", "2a", 0, 0, 0]], "relaxed_in": "r²SCAN", "starting_structure": "a guess, made by putting other elements into another crystal's structure, and relaxing or resizing it with learned potentials"}, "values": {"filled_shells": {"Ti 3d": {"electrons_per_atom": 3.0, "centre_eV": -1.4, "lower_mark_eV": -3.5, "upper_mark_eV": -0.3}, "V 3d": {"electrons_per_atom": 4.0, "centre_eV": -1.53, "lower_mark_eV": -2.7, "upper_mark_eV": -0.4}, "Zn 3d": {"electrons_per_atom": 9.9, "centre_eV": -7.19, "lower_mark_eV": -7.4, "upper_mark_eV": -7.0}}, "states_at_the_fermi_level_per_eV_per_atom": 1.05, "mean_states_per_eV_per_atom_in_ranges_from_the_fermi_level": {"−1.5 to 0 eV": 1.24, "−0.3 to 0 eV": 1.05, "0 to 0.3 eV": 1.15, "0 to 1.5 eV": 1.05}, "shares_at_the_fermi_level_percent": {"Ti 3d": 44, "V 3d": 39, "the rest": 17}, "states_at_the_fermi_level_per_eV_per_atom_of_its_element": {"Ti 3d": 1.14, "V 3d": 1.01, "Zn 3d": 0.022}}, "ground_state": {"method": "r²SCAN", "program": "our DFT code", "energy_above_hull_meV_per_atom": 13, "magnetic_order": "antiferromagnetic"}, "notes_on_the_results": {"notes": ["Within 1.5 eV of the Fermi level the density of states, per eV and atom and averaged over about 0.1 eV, is highest (1.84) at −1.30 eV. It stays above half of that from −1.63 to +0.38 eV, which reaches beyond those 1.5 eV. Within 1.5 eV of the Fermi level it is lowest (0.59) at +0.70 eV.", "The remaining notes are on the crystal's structure and ground state.", "In its magnetic order, a distortion strains the crystal by up to 1.2%, which is averaged out in the structure that is given."]}, "run_times": {"this_property": ["Our DFT code, r²SCAN single point with density of states (10 atoms, 8×8×8 k-mesh, 15×15×15 k-mesh for the density of states, spin-polarised): 57 s on 16 vCPUs (AMD EPYC)."]}}